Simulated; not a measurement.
{"formula": "RbGa3Br8", "space_group": "C2/m", "property": "Bader charges", "method": {"name": "r²SCAN+rVV10, with Bader's analysis of the density", "program": "our DFT code", "known_error": "In our tests on over 100 crystals, our DFT code's and VASP's mean charges of an element differed by 0.01 e in the median, and by about 0.3 e at most, in perchlorates, where our DFT code's match a calculation with all the electrons."}, "notes": ["Sites are numbered by element in the order of the structure's list, and are given only where an element's atoms differ by 0.05 e or more.", "A Bader charge is not an oxidation state: in a salt it's usually smaller, and in an alloy it also counts how the atoms share the space.", "Our own script averages the atoms' charges, and gives any maximum of the density on a bond between two like atoms of a non-metal or metalloid to those atoms.", "The remaining notes are on the crystal's structure and ground state.", "The gap of a halide in r²SCAN+rVV10 is typically 25 to 35% too narrow, by our tests."], "structure": {"cell": {"a": 10.586, "b": 7.571, "c": 10.539, "beta": 94.78}, "sites": [["Rb", "2a", 0, 0, 0], ["Ga", "2c", 0, 0, 0.5], ["Ga", "4i", 0.4247, 0, 0.7362], ["Br", "4i", 0.2972, 0, 0.5457], ["Br", "4i", 0.3248, 0, 0.9257], ["Br", "8j", 0.0569, 0.2506, 0.738]], "relaxed_in": "r²SCAN+rVV10", "starting_structure": "a calculated one from the Alexandria database"}, "values": {"mean_charges_e": {"Rb": 0.88, "Ga": 1.18, "Br": -0.55}, "charges_of_unlike_sites_e": {"Ga1": 0.72, "Ga2": 1.41}, "mean_basin_volumes_Å3": {"Rb": 30.0, "Ga": 17.1, "Br": 39.5}}, "ground_state": {"method": "r²SCAN+rVV10", "program": "our DFT code", "energy_above_hull_meV_per_atom": 48, "magnetic_order": "none"}, "notes_on_the_results": {"notes": ["The basins leave out 6% of the cell, where the density is under 0.001 electrons per bohr³."]}, "run_times": {"this_property": ["Our DFT code, r²SCAN+rVV10 single point with Bader charges (12 atoms, 96 k-points): 12 s on 16 vCPUs (Intel Xeon)."]}}